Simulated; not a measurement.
{"formula": "Pb3Si2B6O16", "space_group": "P-1", "property": "relaxed structure and formation energy", "method": {"name": "r²SCAN", "program": "dft", "known_error": "On oxides and halides in our tests, it missed measured formation enthalpies by 0.07 eV per atom and volumes by 1% on average. Its competing phases and elements may have used any of our builds. Put on one zero, their energies agreed within 0.13 meV per atom in nine of ten, but about one magnetic run in fifty ended in another state."}, "notes": ["A learned potential took the relaxation's first steps, and DFT finished it. No distortion of lower symmetry was looked for, except any that an order of spins or orbitals brings, so the crystal may be unstable against one.", "The values with spin–orbit coupling rest on a further run, with no atom moved. All the others leave it out. In our tests on four compounds of Pb, formation energies lay 0.12 eV per atom below measured enthalpies on average without the coupling, and 0.03 below with it.", "The hull is built from a list of measured and predicted phases of these elements, in the same method. Most of those were relaxed by a learned potential and then loosely by DFT, which in a few left the potential's cell as it was.", "Without spin–orbit coupling, which lowers free atoms of Tl, Pb, Bi and Po, the cohesive energy is too high.", "A label such as Pb1 counts that element's sites, in the structure's order.", "Our list of phases has no other structure of this formula, so none was compared.", "The gap in r²SCAN is typically 20 to 30% too narrow, by our tests.", "With spin–orbit coupling a gap in r²SCAN is usually too narrow, so it needn't be nearer the real one than the gap without."], "values": {"formation_energy_eV_per_atom": -2.442, "energy_above_hull_meV_per_atom": 2, "cohesive_energy_eV_per_atom": 6.16, "band_gap_eV": 4.46, "gap_is_direct": true, "least_direct_gap_eV": 4.46, "density_g_per_cm3": 5.63, "volume_Å3_per_atom": 10.91, "magnetic_order": "none", "formation_energy_with_spin_orbit_eV_per_atom": -2.402, "band_gap_with_spin_orbit_eV": 3.95, "least_direct_gap_with_spin_orbit_eV": 3.95, "dimensions_of_bonding": 3, "is_polar": false, "nearest_neighbours_Å": {"B–O": 1.36, "Si–O": 1.62, "Pb–O": 2.5}, "neighbours": {"Pb1": "8 O at 2.60 to 2.82 Å", "Pb2": "7 O at 2.50 to 2.88 Å [1 more O at 3.04 Å]", "Si": "4 O (3 at 1.62 and 1 at 1.63 Å) [SiO₄ tetrahedron, angles 106 to 114°]", "B1 and B2": "4 O at 1.45 to 1.51 Å", "B3": "3 O (1 at 1.36, 1 at 1.38 and 1 at 1.40 Å)", "O1, O3, O4 and O8": "1 B at 1.46 to 1.48 Å, 1 Si at 1.62 to 1.63 Å (B–O–Si 122 to 138°) and 1 Pb at 2.66 to 2.88 Å", "O2": "1 B at 1.36 Å and 3 Pb (1 at 2.50, 1 at 2.54 and 1 at 2.63 Å)", "O5 and O6": "2 B at 1.40 to 1.51 Å (117 to 126° apart) and 1 Pb at 2.55 to 2.60 Å", "O7": "2 B at 1.38 and 1.49 Å (129° apart) and 2 Pb at 2.69 and 2.83 Å"}, "shortest_distances_of_other_pairs_Å": {"Pb–Si": 3.61, "Si–Si": 3.61, "Pb–Pb": 3.94}, "lowest_mixture_of_other_formulas": [{"formula": "PbB4O7", "space_group": "Pmn2_1", "share_of_atoms": 0.593, "formation_energy_eV_per_atom": -2.424, "structure_is_from": "the Materials Project"}, {"formula": "PbSiO3", "space_group": "P2/c", "share_of_atoms": 0.247, "formation_energy_eV_per_atom": -2.371, "structure_is_from": "the Materials Project"}, {"formula": "PbSi2B2O8", "space_group": "Pnma", "share_of_atoms": 0.161, "formation_energy_eV_per_atom": -2.633, "structure_is_by_analogy": true}], "energy_above_that_mixture_meV_per_atom": 2}, "structure": {"cell": {"a": 4.968, "b": 7.397, "c": 8.394, "alpha": 77.52, "beta": 77.97, "gamma": 88.74}, "sites": [["Pb", "1a", 0, 0, 0], ["Pb", "2i", 0.0804, 0.582, 0.7551], ["Si", "2i", 0.2851, 0.1853, 0.5566], ["B", "2i", 0.2835, 0.7483, 0.3035], ["B", "2i", 0.4681, 0.0859, 0.2508], ["B", "2i", 0.4706, 0.3104, 0.9686], ["O", "2i", 0.0121, 0.2938, 0.6232], ["O", "2i", 0.1946, 0.3309, 0.9884], ["O", "2i", 0.2794, 0.1789, 0.3652], ["O", "2i", 0.2894, 0.9812, 0.678], ["O", "2i", 0.3351, 0.9373, 0.2056], ["O", "2i", 0.3549, 0.6192, 0.1849], ["O", "2i", 0.4074, 0.7774, 0.9033], ["O", "2i", 0.4417, 0.7047, 0.4341]], "relaxed_in": "r²SCAN", "before_relaxation": {"source": "a guess, made by putting other elements into another crystal's structure, and relaxing or resizing it with learned potentials", "space_group": "P-1", "cell": {"a": 4.967, "b": 7.424, "c": 8.399, "alpha": 77.36, "beta": 77.81, "gamma": 88.52}, "sites": [["Pb", "1a", 0, 0, 0], ["Pb", "2i", 0.0823, 0.5823, 0.7565], ["Si", "2i", 0.2886, 0.1873, 0.5558], ["B", "2i", 0.2798, 0.7473, 0.3048], ["B", "2i", 0.4652, 0.0845, 0.2519], ["B", "2i", 0.4711, 0.309, 0.9683], ["O", "2i", 0.0161, 0.2964, 0.6234], ["O", "2i", 0.1946, 0.3306, 0.989], ["O", "2i", 0.2796, 0.1813, 0.3648], ["O", "2i", 0.2929, 0.9832, 0.6764], ["O", "2i", 0.3292, 0.9369, 0.209], ["O", "2i", 0.3553, 0.6199, 0.1854], ["O", "2i", 0.4078, 0.7809, 0.9037], ["O", "2i", 0.4364, 0.7039, 0.4365]]}}, "notes_on_the_results": {"notes": ["Through its 8 O, Pb1 shares edges with 2 Pb and 2 B, and corners with 2 Pb, 2 Si and 8 B. Through its 7 O, Pb2 shares edges with 2 Pb and 1 B, and corners with 1 Pb, 3 Si and 7 B. Through its 4 O, Si shares corners with 4 Pb and 4 B. Through its 4 O, B1 shares an edge with 1 Pb, and corners with 2 Pb, 2 Si and 2 B (B–O–B 117 to 126°). Through its 4 O, B2 shares an edge with 1 Pb, and corners with 3 Pb, 2 Si and 2 B (B–O–B 126 to 129°). Through its 3 O, B3 shares corners with 6 Pb and 2 B (B–O–B 117 to 129°).", "The formation energy is relative to fcc Pb, diamond Si, α-rhombohedral B and O₂ molecules.", "The relaxed crystal is itself among the listed phases, one built by analogy with a form of Ba₃Si₂B₆O₁₆.", "No moments survive from a start with parallel spins.", "The band gap is direct, at the zone-boundary point k = (0, 0.5, 0.5). The valence bands are as high at a point near k = (−0.04, 0.44, 0.16), to within 0.01 eV. Here k is in the reciprocal axes of the conventional cell."]}, "run_times": {"relaxation_and_ground_state": ["The learned potential PET-MAD, first guess at the structure, which DFT may not use (27 atoms): 21 s on 4 vCPUs (AMD EPYC).", "r²SCAN single point (27 atoms, 36 k-points, spin-polarised): 6 s on 16 vCPUs (AMD EPYC).", "r²SCAN single point (27 atoms, 24 k-points): 7 s on 4 vCPUs (AMD EPYC).", "r²SCAN relaxation, 2 runs (27 atoms): 14 s (36 k-points, 7 steps) and 39 s (144 k-points, 2 steps) on 16 vCPUs.", "r²SCAN single point with band energies, 3 runs (27 atoms, 36 k-points): from 5 s (bands at 15 k-points) to 11 s (bands at 156 k-points) on 16 vCPUs, summing to 24 s.", "r²SCAN+SOC single point with band energies, 2 runs (27 atoms, 24 k-points): 16 s (bands at 13 k-points) and 17 s (with a search for the band edges over many further k-points) on 16 vCPUs (Intel Xeon).", "Together these used 33 vCPU-minutes."]}}